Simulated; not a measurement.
{"title": "the dangling bond of (*Si)₃Si• taking F from SF₄, on Si(111), with one H on each top Si atom", "sort": "a dangling bond's halogenation", "process": "chemical etching, by neutral molecules or atoms in a vacuum, with no ions, light or solvent", "equation": "(*Si)₃Si• + SF₄(g) → (*Si)₃SiF + SF₃(g)", "notation": "A star marks an atom that is bound to the rest of the solid, a dot a dangling bond, and (g) one molecule or atom in the gas.", "surface": "Si(111), with one H on each top Si atom. On the reacting Si atom, H was taken off, which leaves a dangling bond.", "molecules": ["SF₄, sulfur tetrafluoride"], "series": [{"series": "A dangling bond takes a halogen from a molecule (the surface: Si(111), with one H on each top Si atom; the site: 1; the atom's end groups: none; the atom's bonds to the solid: 3)", "what_changes": "the etchant", "here": "SF₄"}, {"series": "A dangling bond takes a halogen from a molecule (the etchant: SF₄; the atom's end groups: none; the atom's bonds to the solid: 3)", "what_changes": "the surface and its site", "here": "Si(111), with one H on each top Si atom; site 1; (*Si)₃Si"}], "method": {"slab": "The slab was cut from the bulk crystal, with 3 bilayers and an H-capped back. The lowest bilayer and its H are held. For this record DFT relaxed all but the 27 held atoms of the slab's 71 (Si₅₄H₁₇), in a periodic cell of 11.53 by 11.53 Å at 120° (1.15 nm²) that is 27.5 Å high. The cell's sides and the held atoms' places were set beforehand, with our DFT code, another plane-wave PAW code.", "dft": "Plane-wave PAW DFT in VASP 6.6.1, with a cutoff of 500 eV, a 2×2 mesh of k-points shifted from Γ by 0.5 and 0.5 of a step, Gaussian smearing of 0.01 eV and a dipole correction. Each gas is one molecule in a box, at the same cutoff. The PAW datasets are VASP's F_GW_new, H_GW, S_h and Si, whose projectors are applied in real space on slabs. Structures were converged on r²SCAN+rVV10's own forces, to 0.03 eV/Å unless a doubt says otherwise, by our optimiser, in which a learned potential only chooses the next point. Each energy is then a single point from a fresh start, with its total moment held at a whole number. Where a closed shell on a slab had orbitals that polarise easily, or a narrow gap, a start with opposed moments was tried too, and a triplet if that won, if the gap was narrow or, in r²SCAN+rVV10, if one atom had filled and empty levels close together. A molecule with a small gap was tried at other total moments. Other methods began from r²SCAN+rVV10's moments, and on a slab kept an open shell's total. The lowest state is given, and that search can miss a lower one. The values in HSE06-D3(BJ), rev-vdW-DF2 and RPBE are such single points on r²SCAN+rVV10's structures, and not those methods' own minima or saddles. RPBE has no dispersion term, so can put a state that dispersion binds, as it does a large adsorbed molecule, far too high. Short launches in RPBE start each run, seed its spins, and print the charges of r²SCAN+rVV10's orbitals, which they then hold still. Their energies and forces, of which VASP can warn, aren't used. HSE06's exact exchange is on VASP's coarser grid (PRECFOCK = Fast), which by an estimate puts about 1% of such cases off by 0.02 to 0.05 eV, or over 10% of a small value.", "search": "Paths were searched with the potential PET-MAD (PET-MAD-S 1.6, learned from r²SCAN without spin), with D3(BJ) added. From 2 choices of reacting atoms it relaxed 112 poses with the bonds half made, tried to climb from 16 of them to saddles, and drove the bonds from 10 other starts, and found 10 paths, repeats included. 2 of the lowest paths were then tried in DFT. The record gives one that runs downhill from the gas if there is one, and otherwise the lowest, preferring those without side reactions. Each saddle has a negative curvature in DFT, and was followed down on both sides. A lower path, or another reaction altogether, may exist. Any barrier between the gas and the path's start wasn't searched for in DFT. Beside those counts, a second search from 40 new starts, with another learned potential, offered DFT no further path. The lowest product was also sought by a second search, from new starts.", "clusters": "A value “on a cluster” is the slab's in HSE06-D3(BJ), plus the named method's less HSE06-D3(BJ)'s on H9F4SSi4, which is cut from each structure around the reacting atoms, with H on its 9 cut bonds. A gas is its own cluster. Those runs are PySCF's, all-electron and scalar-relativistic (X2C), with density fitting and no counterpoise correction. The functionals are in x2c-TZVPPall with added diffuse functions, and the VV10 and rVV10 terms are evaluated on densities that were converged without them. CCSD(T) is on restricted Hartree–Fock orbitals in x2c-TZVPPall, with a frozen core, and without the empty natural orbitals that MP2 and HSE06 hardly fill. MP2 adds those orbitals and the step to x2c-QZVPPall with diffuse functions, without extrapolating. Whatever the cluster leaves out, such as most of a molecule's binding by dispersion, stays the hybrid's. As a test of the cut, the change from r²SCAN+rVV10 to HSE06-D3(BJ) in the barrier differs by 0.02 eV between cluster and slab, or 5% of that value. In six steps of deposition, ωB97M-V's values on a cluster lay a mean 0.07 eV (6%) from its values on the whole slab in our DFT code, mostly binding more, and 0.19 eV (25%) for one adsorption.", "zero_point_terms": "They are harmonic, from the vibrations of 9 atoms at and around the reacting bonds, with all the others held. DFT's are from central differences of 0.03 Å, which soften the turning of an X–H, so that a free H₂'s or HF's reads up to about 200i cm⁻¹. "}, "known_errors": ["For five abstractions of H from silanes and germane by H or Br atoms in the gas, whose measured activation energies are 0.03 to 0.22 eV, r²SCAN+rVV10 and HSE06-D3(BJ) gave no barrier, and CCSD(T) on r²SCAN+rVV10's paths was 67% too low, so all missed our mark. These checks, and any counts of repeated searches, are from calculations in our DFT code, another code. The quickest 26 of 28 steps that were searched afresh in both codes had the same sort of outcome, though in one a search found only a part of the path. Their r²SCAN+rVV10 barriers and other energies differed by a mean 0.018 eV (under 2%), and by at most 0.05 eV but for two reaction energies (0.13 and 0.28 eV), whose searches probably found different products. The other 2 weren't compared.", "In a random 44 steps with a whole barrier, a harder search from another seed moved that by a mean 0.04 eV (3%), and lowered no highest saddle by over 0.05 eV, but in two it found only a barrier 0.3 or 0.5 eV (5 or 48%) higher. Of eight with a partial or stray path, it lowered one by 1.05 eV (75% of those barriers' mean). Of 11 with no barrier, it gave a saddle in one. ", "Energies are electronic ones, extrapolated to no smearing, with no zero-point, thermal or entropy terms and no spin–orbit coupling. They hold for this slab and coverage, and the slab's size wasn't varied for this case."], "doubts": ["Semilocal DFT spreads an unpaired electron too widely, which usually lowers a radical's barriers, and can remove them.", "Some of these results are doubtful; see the notes after them."], "reacting_bonds": {"mechanism_searched": "The reacting Si atom takes F from the molecule, whose rest leaves as a radical.", "site_and_mechanism": "directly", "bonds_to_form": ["Si46–F73"], "bonds_to_break": ["F73–S72"]}, "outcome": "One saddle was found on the path.", "values": [{"quantity": "barrier", "definition": "The energy of the saddle less that of the path's start.", "eV": {"r²SCAN+rVV10": 0.47, "CCSD(T) on a cluster": 0.59, "HSE06-D3(BJ)": 0.58, "rev-vdW-DF2": 0.32, "RPBE": 0.43, "ωB97M-V on a cluster": 0.47}, "agreement": "The slab's 3 methods with dispersion span 0.26 eV, or 55% of r²SCAN+rVV10's value.", "zero_point_term_to_add_eV": {"r²SCAN+rVV10": -0.04}}, {"quantity": "saddle's energy from the gas", "definition": "The energy of the saddle less that of the reactants apart. It's negative where the saddle lies below the gas's level.", "eV": {"r²SCAN+rVV10": -0.12, "CCSD(T) on a cluster": 0.36, "HSE06-D3(BJ)": 0.16, "rev-vdW-DF2": -0.24, "RPBE": 0.57, "ωB97M-V on a cluster": 0.18}, "agreement": "The slab's 3 methods with dispersion disagree on the sign, and span 0.40 eV, or 333% of r²SCAN+rVV10's value. RPBE, without dispersion, has the opposite sign to r²SCAN+rVV10. CCSD(T) on a cluster has the opposite sign to r²SCAN+rVV10. ωB97M-V on a cluster has the opposite sign to r²SCAN+rVV10.", "zero_point_term_to_add_eV": {"r²SCAN+rVV10": -0.03}}, {"quantity": "reverse barrier", "definition": "The energy of the saddle less that of the path's end.", "eV": {"r²SCAN+rVV10": 1.85, "CCSD(T) on a cluster": 2.28, "HSE06-D3(BJ)": 2.03, "rev-vdW-DF2": 1.73, "RPBE": 2.24, "ωB97M-V on a cluster": 2.13}, "agreement": "The slab's 3 methods with dispersion span 0.30 eV, or 16% of r²SCAN+rVV10's value.", "zero_point_term_to_add_eV": {"r²SCAN+rVV10": -0.01}}, {"quantity": "largest rise", "definition": "Each method's own largest rise from one state to a later one, between the reactants and the products, among the states that it calculated. In r²SCAN+rVV10 it's from the path's start to the saddle.", "eV": {"r²SCAN+rVV10": 0.47, "CCSD(T) on a cluster": 0.59, "HSE06-D3(BJ)": 0.58, "rev-vdW-DF2": 0.32, "RPBE": 0.57, "ωB97M-V on a cluster": 0.47}, "agreement": "The slab's 3 methods with dispersion span 0.26 eV, or 55% of r²SCAN+rVV10's value.", "zero_point_term_to_add_eV": {"r²SCAN+rVV10": -0.04}}, {"quantity": "adsorption energy", "definition": "The energy of the path's start less that of the reactants apart. It's negative where the gas binds, before any of its bonds parts. In that state it already has a chemical bond to the surface (Si46–S72 at 2.47 Å). Only places near the reacting sites were searched.", "eV": {"r²SCAN+rVV10": -0.6, "CCSD(T) on a cluster": -0.23, "HSE06-D3(BJ)": -0.42, "rev-vdW-DF2": -0.55, "RPBE": 0.13, "ωB97M-V on a cluster": -0.29}, "agreement": "The slab's 3 methods with dispersion agree on the sign, and span 0.18 eV, or 30% of r²SCAN+rVV10's value. RPBE, without dispersion, has the opposite sign to r²SCAN+rVV10.", "zero_point_term_to_add_eV": {"r²SCAN+rVV10": 0.0}}, {"quantity": "reaction energy", "definition": "The energy of the products apart less that of the reactants apart. It's negative where the step releases energy. The surface after was relaxed from this path's end, and may not be in its lowest form.", "eV": {"r²SCAN+rVV10": -1.74, "CCSD(T) on a cluster": -1.7, "HSE06-D3(BJ)": -1.64, "rev-vdW-DF2": -1.74, "RPBE": -1.75, "ωB97M-V on a cluster": -1.71}, "agreement": "The slab's 3 methods with dispersion agree on the sign, and span 0.10 eV, or 6% of r²SCAN+rVV10's value. RPBE, without dispersion, has the same sign as r²SCAN+rVV10.", "zero_point_term_to_add_eV": {"r²SCAN+rVV10": -0.04}}, {"quantity": "reaction energy before anything leaves", "definition": "The energy of the path's end less that of the reactants apart.", "eV": {"r²SCAN+rVV10": -1.97, "CCSD(T) on a cluster": -1.92, "HSE06-D3(BJ)": -1.86, "rev-vdW-DF2": -1.96, "RPBE": -1.68, "ωB97M-V on a cluster": -1.95}, "agreement": "The slab's 3 methods with dispersion agree on the sign, and span 0.11 eV, or 6% of r²SCAN+rVV10's value. RPBE, without dispersion, has the same sign as r²SCAN+rVV10.", "zero_point_term_to_add_eV": {"r²SCAN+rVV10": -0.03}}, {"quantity": "desorption energy of what leaves", "definition": "The energy of the products apart less that of the path's end. It includes the surface's relaxation afterwards, and no barrier to it was searched for.", "eV": {"r²SCAN+rVV10": 0.24, "CCSD(T) on a cluster": 0.22, "HSE06-D3(BJ)": 0.23, "rev-vdW-DF2": 0.23, "RPBE": -0.08, "ωB97M-V on a cluster": 0.23}, "agreement": "The slab's 3 methods with dispersion agree on the sign, and span 0.01 eV, or 4% of r²SCAN+rVV10's value. RPBE, without dispersion, has the opposite sign to r²SCAN+rVV10.", "zero_point_term_to_add_eV": {"r²SCAN+rVV10": -0.01}}], "rate_constants": {"about": "log₁₀ of rates in s⁻¹ over one saddle at one site, by harmonic transition-state theory. Each takes its method's energies, and r²SCAN+rVV10's quantum vibrations of the atoms that the zero-point terms cover, with those under 50 cm⁻¹ raised to that. The spread is that of the methods with dispersion. It isn't the whole error, since tunnelling, other paths, anharmonic motion and the other atoms' entropy are left out. None is given where a barrier is too low for the theory, or from a molecule that the method binds by under 3kT. They haven't been checked against measurements, and aren't rates of growth or etching.", "tables": [{"of": "From the gas over the saddle. It's for a free site and an ideal gas at 1 Torr, and holds while adsorbed molecules mostly desorb again. None is given where they would mostly fill the site.", "rates": [{"celsius": 25, "log10_per_second": {"r²SCAN+rVV10": 3.2, "CCSD(T) on a cluster": -5.0, "HSE06-D3(BJ)": -1.6, "rev-vdW-DF2": null, "RPBE": -8.5, "ωB97M-V on a cluster": -2.0}}, {"celsius": 250, "log10_per_second": {"r²SCAN+rVV10": 2.6, "CCSD(T) on a cluster": -2.1, "HSE06-D3(BJ)": -0.2, "rev-vdW-DF2": 3.7, "RPBE": -4.1, "ωB97M-V on a cluster": -0.4}, "spread_in_decades": 5.8}, {"celsius": 600, "log10_per_second": {"r²SCAN+rVV10": 2.5, "CCSD(T) on a cluster": -0.4, "HSE06-D3(BJ)": 0.8, "rev-vdW-DF2": 3.1, "RPBE": -1.5, "ωB97M-V on a cluster": 0.7}, "spread_in_decades": 3.5}]}, {"of": "From the path's start over the saddle. The molecule can desorb instead, so this doesn't rank gases by how readily they react.", "rates": [{"celsius": 25, "log10_per_second": {"r²SCAN+rVV10": 5.3, "CCSD(T) on a cluster": 3.4, "HSE06-D3(BJ)": 3.5, "rev-vdW-DF2": 8.0, "RPBE": null, "ωB97M-V on a cluster": 5.4}, "spread_in_decades": 4.6}, {"celsius": 250, "log10_per_second": {"r²SCAN+rVV10": 8.7, "CCSD(T) on a cluster": 7.5, "HSE06-D3(BJ)": 7.6, "rev-vdW-DF2": 10.2, "RPBE": null, "ωB97M-V on a cluster": 8.7}, "spread_in_decades": 2.7}, {"celsius": 600, "log10_per_second": {"r²SCAN+rVV10": 10.5, "CCSD(T) on a cluster": null, "HSE06-D3(BJ)": 9.8, "rev-vdW-DF2": 11.4, "RPBE": null, "ωB97M-V on a cluster": 10.5}}]}, {"of": "Backwards from the path's end over the saddle. The molecule can desorb instead, so this doesn't rank gases by how readily they react.", "rates": [{"celsius": 25, "log10_per_second": {"r²SCAN+rVV10": -19.5, "CCSD(T) on a cluster": -26.8, "HSE06-D3(BJ)": -22.5, "rev-vdW-DF2": -17.4, "RPBE": null, "ωB97M-V on a cluster": -24.3}, "spread_in_decades": 9.4}, {"celsius": 250, "log10_per_second": {"r²SCAN+rVV10": -6.2, "CCSD(T) on a cluster": -10.3, "HSE06-D3(BJ)": -7.9, "rev-vdW-DF2": -5.0, "RPBE": null, "ωB97M-V on a cluster": -8.9}, "spread_in_decades": 5.3}]}]}, "notes": ["A separate search over sites and conformers found no product of this equation alone that lies more than 0.05 eV below this path's.", "HSE06-D3(BJ)'s values, and any that build on them, are less sure for the path's end, where r²SCAN+rVV10's gap is under 0.3 eV, since exact exchange on so few k-points can open a false gap."], "states": {"about": "All of these are r²SCAN+rVV10's, unless a key names another method. An atom's number is its place in the cell, and a bonded neighbour is any atom within about 1.3 times the sum of the covalent radii, which at a saddle can be a mere contact. Energies count from the surface before the step, with any arriving gas far away. An imaginary wavenumber is from DFT's curvature along a direction that the optimiser's model gave, so its size is roughly a lower limit. An atom's moment is that within its Voronoi cell. A slab's gap and edges are those of the whole thin slab at its k-points, surface states and underside included, so they aren't the material's own. Those points omit Γ, so they can overstate even the slab's gap, and serve only to compare states. Where a molecule has no bound empty level, its LUMO is a state of its box. The dipole is the whole cell's, and is positive where its positive end is on top. Bader's charges are left out where their basins were doubtful, and on a slab with covalent bonds between like atoms, where their signs can mislead. Hirshfeld's are on another scale, and are usually several times smaller. ", "in_order": [{"state": "the surface before the step", "is": "a minimum", "bonded_neighbours_Å": {"Si46": "Si45 2.33, Si37 2.33, Si43 2.33"}, "hirshfeld_charges_e": {"Si46": 0.02}, "moments_muB": {"cell": 1.0, "Si46": 0.67}, "gap_eV": {"r²SCAN+rVV10": 1.1, "HSE06-D3(BJ)": 1.49}, "band_edges_from_the_vacuum_eV": {"r²SCAN+rVV10": {"highest_filled": -5.06, "lowest_empty": -3.96}, "HSE06-D3(BJ)": {"highest_filled": -5.3, "lowest_empty": -3.8}}, "dipole_e_Å": -0.01}, {"state": "the arriving gas", "is": "a molecule of SF₄", "lengths_Å": {"F73–S72": 1.56}, "bonded_neighbours_Å": {"S72": "F73 1.56, F74 1.56, F75 1.67, F76 1.67", "F73": "S72 1.56"}, "hirshfeld_charges_e": {"S72": 0.54, "F73": -0.07}, "homo_lumo_gap_eV": {"r²SCAN+rVV10": 5.7, "HSE06-D3(BJ)": 7.05}}, {"state": "the path's start", "is": "a minimum", "energy_eV": -0.6, "lengths_Å": {"Si46–F73": 2.97, "F73–S72": 1.6}, "bonded_neighbours_Å": {"Si46": "Si43 2.33, Si45 2.34, Si37 2.34, S72 2.47", "S72": "F73 1.60, F74 1.63, F76 1.67, F75 1.69, Si46 2.47", "F73": "S72 1.60"}, "hirshfeld_charges_e": {"Si46": 0.04, "S72": 0.45, "F73": -0.09}, "moments_muB": {"cell": 1.0, "S72": 0.35, "Si46": 0.26, "F74": 0.11}, "gap_eV": {"r²SCAN+rVV10": 0.9, "HSE06-D3(BJ)": 1.35}, "dipole_e_Å": -0.41, "other_bonds_since_the_reactants": "Si46–S72 formed"}, {"state": "the saddle", "is": "a saddle", "energy_eV": -0.12, "lengths_Å": {"Si46–F73": 2.25, "F73–S72": 1.86}, "angles_deg": {"S72–F73–Si46": 75}, "imaginary_wavenumber_per_cm": 297, "bonded_neighbours_Å": {"Si46": "F73 2.25, Si37 2.34, Si43 2.34, Si45 2.36, S72 2.51", "S72": "F74 1.59, F75 1.69, F76 1.69, F73 1.86, Si46 2.51", "F73": "S72 1.86, Si46 2.25"}, "hirshfeld_charges_e": {"Si46": 0.09, "S72": 0.42, "F73": -0.16}, "moments_muB": {"cell": 1.0, "S72": 0.39, "Si46": 0.16, "F73": 0.16}, "gap_eV": {"r²SCAN+rVV10": 0.63, "HSE06-D3(BJ)": 1.1}, "dipole_e_Å": -0.37}, {"state": "the path's end", "is": "a minimum", "energy_eV": -1.97, "lengths_Å": {"Si46–F73": 1.63, "F73–S72": 2.83}, "bonded_neighbours_Å": {"Si46": "F73 1.63, Si37 2.34, Si43 2.34, Si45 2.35", "S72": "F74 1.57, F76 1.68, F75 1.68", "F73": "Si46 1.63"}, "hirshfeld_charges_e": {"Si46": 0.17, "S72": 0.45, "F73": -0.19}, "moments_muB": {"cell": 1.0, "S72": 0.67, "F76": 0.11, "F75": 0.11}, "gap_eV": {"r²SCAN+rVV10": 0.26, "HSE06-D3(BJ)": 0.83}, "dipole_e_Å": -0.16}, {"state": "the surface after the step", "is": "a minimum", "lengths_Å": {"Si46–F73": 1.62}, "bonded_neighbours_Å": {"Si46": "F73 1.62, Si37 2.35, Si45 2.35, Si43 2.35", "F73": "Si46 1.62"}, "hirshfeld_charges_e": {"Si46": 0.17, "F73": -0.2}, "gap_eV": {"r²SCAN+rVV10": 1.42, "HSE06-D3(BJ)": 1.84}, "band_edges_from_the_vacuum_eV": {"r²SCAN+rVV10": {"highest_filled": -5.25, "lowest_empty": -3.83}, "HSE06-D3(BJ)": {"highest_filled": -5.5, "lowest_empty": -3.66}}, "dipole_e_Å": -0.13}, {"state": "the leaving gas", "is": "a molecule of SF₃", "bonded_neighbours_Å": {"S72": "F75 1.58, F76 1.67, F74 1.67"}, "hirshfeld_charges_e": {"S72": 0.45}, "moments_muB": {"molecule": 1.0, "S72": 0.67, "F74": 0.13, "F76": 0.13}, "homo_lumo_gap_eV": {"r²SCAN+rVV10": 2.12, "HSE06-D3(BJ)": 3.3}}]}, "structures": {"about": "Positions in Å of the reacting groups and the atoms that hold them, with the vacuum along +z. The minima and saddles are r²SCAN+rVV10's. The slab is periodic in its plane, so two bonded atoms may be printed a cell apart.", "the path's start": "Si37 5.80 5.56 13.78; Si43 1.89 5.56 13.78; Si45 3.85 2.19 13.76; Si46 3.84 4.44 14.40; S72 3.81 4.24 16.85; F73 4.46 5.69 17.02; F74 3.83 4.02 18.47; F75 5.37 3.60 16.79; F76 2.30 4.95 17.00", "the saddle": "Si37 5.80 5.55 13.78; Si43 1.89 5.56 13.78; Si45 3.84 2.19 13.75; Si46 3.84 4.45 14.42; S72 3.84 3.75 16.83; F73 3.85 5.55 16.38; F74 3.84 4.25 18.34; F75 5.52 3.88 16.85; F76 2.16 3.89 16.85", "the path's end": "Si37 5.78 5.55 13.75; Si43 1.91 5.55 13.75; Si45 3.85 2.21 13.77; Si46 3.85 4.45 14.48; S72 3.90 2.72 18.31; F73 3.85 4.49 16.11; F74 3.88 4.16 18.93; F75 5.56 2.89 18.12; F76 2.23 2.83 18.14"}, "notes_on_the_results": {"doubts": ["The relaxation of the leaving gas ran out of steps, with a largest force of 0.04 eV/Å."]}, "run_times": ["search for the step's paths with the learned potential PET-MAD and D3(BJ) (76 atoms): 1,212 s on 16 vCPUs (AMD EPYC).", "starts for a second search with the learned potential PET-MAD and D3(BJ) (76 atoms): 361 s on 8 vCPUs (Intel Xeon).", "searches for saddles and their ends with a learned potential, and not DFT (76 atoms): 34 s on one shared H100.", "search for the lowest product with the learned potential PET-MAD and D3(BJ) (76 atoms): 141 s on 16 vCPUs (AMD EPYC).", "first guesses at the step's saddles with the learned potential PET-MAD and D3(BJ) (76 atoms): 293 s on 16 vCPUs (AMD EPYC).", "relaxations with a learned potential, and not DFT (72 atoms): 13 s on one shared H100.", "checks of the proposed structures with the learned potential PET-MAD and D3(BJ) (76 atoms): 32 s on 8 vCPUs (AMD EPYC).", "single points of a molecule or a capped cluster in HSE06-D3(BJ), ωB97M-V, r²SCAN+rVV10, in a triple-zeta basis, in PySCF, 7 runs (4 to 18 atoms): 43 to 385 s each on 8 vCPUs (AMD EPYC, Intel Xeon).", "CCSD(T) of a molecule or a capped cluster in a triple-zeta basis, with MP2 in a quadruple-zeta one, in PySCF, 2 runs (4 to 13 atoms): 79 to 168 s each on 16 vCPUs (AMD EPYC).", "CCSD(T) of a molecule or a capped cluster in a triple-zeta basis, with MP2 in a quadruple-zeta one, in PySCF, 2 runs (5 to 14 atoms): 57 to 81 s each on 8 vCPUs (AMD EPYC).", "CCSD(T) of a molecule or a capped cluster in a triple-zeta basis, with MP2 in a quadruple-zeta one, in PySCF, 3 runs (18 atoms): 2,933 to 5,043 s each on 32 vCPUs (AMD EPYC)."]}